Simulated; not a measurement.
{"series": "A free film of polar orthorhombic (Pca2₁) Hf0.5Zr0.5O2 with (001) faces, at its crystal's own lattice, with 2 × (O replaced by 2 F) on each face of the cell", "what_changes": "the thickness", "about": "These values are gathered from the members' own records, and the series may have further members that aren't given here. A pair of members is compared in the methods that have both. The methods disagree on it if two put it in opposite orders, each by more than any stated margin, and it's otherwise too close to tell if one is within that margin. Signs are counted likewise. A percentage is null where the mean size is within the margin. Agreement between methods doesn't show that they're right.", "quantities": [{"quantity": "the film's energy over the compound's usual crystal, against free HF and H2O at 0 K, in meV per cation", "methods_and_checks": ["Single points, in VASP unless another code is named, on r²SCAN+rVV10 structures that the learned potential PET-MAD searched, at 0 K with static nuclei. One-shot HSE06 is HSE06's energy and levels on r²SCAN+rVV10's orbitals, without self-consistency. It hasn't been checked against measurements. A search with twice the effort, from another seed, found a lower form, by over 0.02 J/m², in 3 of 34 films with an ending or moved ions that keep their phase. The largest gain was 0.09 J/m², or 8% of their mean surface energy. The records give the forms so found, but a film with no such start may have missed as much."], "members": [{"member": "2 layers", "note": "It has left its phase, as it was cut.", "r²SCAN+rVV10": -1157.0, "r²SCAN": -1253.9, "PBEsol": -1052.2, "LDA": -1200.2, "one-shot HSE06": -1136.6, "HSE06": -1139.4}, {"member": "4 layers", "note": "It has left its phase, as it was cut.", "r²SCAN+rVV10": -553.2, "r²SCAN": -604.8, "PBEsol": -509.0, "LDA": -595.3, "one-shot HSE06": -553.2, "HSE06": -554.9}, {"member": "6 layers", "note": "It has left its phase, as it was cut, and its middle fits the monoclinic (P2₁/c) crystal.", "r²SCAN+rVV10": -352.5, "r²SCAN": -386.3, "PBEsol": -326.4, "LDA": -392.4, "one-shot HSE06": -356.4, "HSE06": -357.8}, {"member": "8 layers", "note": "It has left its phase, as it was cut, and its middle fits the monoclinic (P2₁/c) crystal.", "r²SCAN+rVV10": -253.2, "r²SCAN": -277.9, "PBEsol": -235.5, "LDA": -290.6, "one-shot HSE06": -258.5, "HSE06": -259.5}], "agreement": {"margin": 3.0, "all methods": {"on_each_member's_sign": {"agree": 4, "disagree": 0}, "on_each_pair's_order": {"agree": 6, "disagree": 0}}, "r²SCAN against r²SCAN+rVV10": {"on_each_member's_sign": {"agree": 4, "disagree": 0}, "on_each_pair's_order": {"agree": 6, "disagree": 0}, "mean_difference": -51.8, "mean_absolute_difference_as_percent_of_the_mean_size": 8.9, "mean_absolute_difference_in_changes_between_members_as_percent_of_their_mean_size": 8.0}, "PBEsol against r²SCAN+rVV10": {"on_each_member's_sign": {"agree": 4, "disagree": 0}, "on_each_pair's_order": {"agree": 6, "disagree": 0}, "mean_difference": 48.2, "mean_absolute_difference_as_percent_of_the_mean_size": 8.3, "mean_absolute_difference_in_changes_between_members_as_percent_of_their_mean_size": 9.6}, "LDA against r²SCAN+rVV10": {"on_each_member's_sign": {"agree": 4, "disagree": 0}, "on_each_pair's_order": {"agree": 6, "disagree": 0}, "mean_difference": -40.6, "mean_absolute_difference_as_percent_of_the_mean_size": 7.0, "mean_absolute_difference_in_changes_between_members_as_percent_of_their_mean_size": 0.7}, "one-shot HSE06 against r²SCAN+rVV10": {"on_each_member's_sign": {"agree": 4, "disagree": 0}, "on_each_pair's_order": {"agree": 6, "disagree": 0}, "mean_difference": 2.8, "mean_absolute_difference_as_percent_of_the_mean_size": 1.3, "mean_absolute_difference_in_changes_between_members_as_percent_of_their_mean_size": 2.8}, "HSE06 against r²SCAN+rVV10": {"on_each_member's_sign": {"agree": 4, "disagree": 0}, "on_each_pair's_order": {"agree": 6, "disagree": 0}, "mean_difference": 1.07, "mean_absolute_difference_as_percent_of_the_mean_size": 1.3, "mean_absolute_difference_in_changes_between_members_as_percent_of_their_mean_size": 2.6}}}, {"quantity": "the film's gap, in eV", "methods_and_checks": ["Single points, in VASP unless another code is named, on r²SCAN+rVV10 structures that the learned potential PET-MAD searched, at 0 K with static nuclei. One-shot HSE06 is HSE06's energy and levels on r²SCAN+rVV10's orbitals, without self-consistency. The crystals' ionisation energies in HSE06, one-shot or self-consistent, against 9 from photoemission on oxides and GaN: 7% off on average (our mark is 10%), and 3 are too large in size; the changes between them are 71% off (mark 50%), and 24 of 27 go the right way. This missed our marks. A search with twice the effort, from another seed, found a lower form, by over 0.02 J/m², in 3 of 34 films with an ending or moved ions that keep their phase. The largest gain was 0.09 J/m², or 8% of their mean surface energy. The records give the forms so found, but a film with no such start may have missed as much. One-shot gaps are wider than self-consistent ones by 10% in TiO2, 32% in CeO2, and within 5% of them in our other compounds that had both."], "members": [{"member": "2 layers", "note": "It has left its phase, as it was cut.", "r²SCAN+rVV10": 4.79, "one-shot HSE06": 6.07, "HSE06": 5.98}, {"member": "4 layers", "note": "It has left its phase, as it was cut.", "r²SCAN+rVV10": 4.59, "one-shot HSE06": 5.82, "HSE06": 5.73}, {"member": "6 layers", "note": "It has left its phase, as it was cut, and its middle fits the monoclinic (P2₁/c) crystal.", "r²SCAN+rVV10": 4.44, "one-shot HSE06": 5.64, "HSE06": 5.55}, {"member": "8 layers", "note": "It has left its phase, as it was cut, and its middle fits the monoclinic (P2₁/c) crystal.", "r²SCAN+rVV10": 4.35, "one-shot HSE06": 5.55, "HSE06": 5.45}], "agreement": {"margin": 0.05, "all methods": {"on_each_member's_sign": {"agree": 4, "disagree": 0}, "on_each_pair's_order": {"agree": 6, "disagree": 0}}, "one-shot HSE06 against r²SCAN+rVV10": {"on_each_member's_sign": {"agree": 4, "disagree": 0}, "on_each_pair's_order": {"agree": 6, "disagree": 0}, "mean_difference": 1.23, "mean_absolute_difference_as_percent_of_the_mean_size": 27.0, "mean_absolute_difference_in_changes_between_members_as_percent_of_their_mean_size": 18.4}, "HSE06 against r²SCAN+rVV10": {"on_each_member's_sign": {"agree": 4, "disagree": 0}, "on_each_pair's_order": {"agree": 6, "disagree": 0}, "mean_difference": 1.14, "mean_absolute_difference_as_percent_of_the_mean_size": 25.0, "mean_absolute_difference_in_changes_between_members_as_percent_of_their_mean_size": 20.4}}}, {"quantity": "the vacuum's level beside the polarisation's negative face, over that beside its positive one, in eV", "methods_and_checks": ["Single points, in VASP unless another code is named, on r²SCAN+rVV10 structures that the learned potential PET-MAD searched, at 0 K with static nuclei. One-shot HSE06 is HSE06's energy and levels on r²SCAN+rVV10's orbitals, without self-consistency. It hasn't been checked against measurements. A search with twice the effort, from another seed, found a lower form, by over 0.02 J/m², in 3 of 34 films with an ending or moved ions that keep their phase. The largest gain was 0.09 J/m², or 8% of their mean surface energy. The records give the forms so found, but a film with no such start may have missed as much."], "members": [{"member": "2 layers", "note": "It has left its phase, as it was cut.", "r²SCAN+rVV10": 0.0, "r²SCAN": 0.0, "PBEsol": 0.0, "LDA": 0.0}, {"member": "4 layers", "note": "It has left its phase, as it was cut.", "r²SCAN+rVV10": 0.0, "r²SCAN": 0.0, "PBEsol": 0.0, "LDA": 0.0}, {"member": "6 layers", "note": "It has left its phase, as it was cut, and its middle fits the monoclinic (P2₁/c) crystal.", "r²SCAN+rVV10": 0.0, "r²SCAN": 0.0, "PBEsol": 0.0, "LDA": 0.0}, {"member": "8 layers", "note": "It has left its phase, as it was cut, and its middle fits the monoclinic (P2₁/c) crystal.", "r²SCAN+rVV10": 0.0, "r²SCAN": 0.0, "PBEsol": 0.0, "LDA": 0.0}], "agreement": {"margin": 0.05, "all methods": {"on_each_member's_sign": {"agree": 0, "disagree": 0, "too_close_to_tell": 4}, "on_each_pair's_order": {"agree": 0, "disagree": 0, "too_close_to_tell": 6}}, "r²SCAN against r²SCAN+rVV10": {"on_each_member's_sign": {"agree": 0, "disagree": 0, "too_close_to_tell": 4}, "on_each_pair's_order": {"agree": 0, "disagree": 0, "too_close_to_tell": 6}, "mean_difference": 0.0, "mean_absolute_difference_as_percent_of_the_mean_size": null, "mean_absolute_difference_in_changes_between_members_as_percent_of_their_mean_size": null}, "PBEsol against r²SCAN+rVV10": {"on_each_member's_sign": {"agree": 0, "disagree": 0, "too_close_to_tell": 4}, "on_each_pair's_order": {"agree": 0, "disagree": 0, "too_close_to_tell": 6}, "mean_difference": 0.0, "mean_absolute_difference_as_percent_of_the_mean_size": null, "mean_absolute_difference_in_changes_between_members_as_percent_of_their_mean_size": null}, "LDA against r²SCAN+rVV10": {"on_each_member's_sign": {"agree": 0, "disagree": 0, "too_close_to_tell": 4}, "on_each_pair's_order": {"agree": 0, "disagree": 0, "too_close_to_tell": 6}, "mean_difference": 0.0, "mean_absolute_difference_as_percent_of_the_mean_size": null, "mean_absolute_difference_in_changes_between_members_as_percent_of_their_mean_size": null}}}]}